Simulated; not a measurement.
{"formula": "LaYAu2", "space_group": "Amm2", "property": "Bader charges", "method": {"name": "r²SCAN, with Bader's analysis of the density", "program": "our DFT code", "known_error": "In our tests on over 100 crystals, our DFT code's and VASP's mean charges of an element differed by 0.01 e in the median, and by about 0.3 e at most, in perchlorates, where our DFT code's match a calculation with all the electrons."}, "notes": ["Sites are numbered by element in the order of the structure's list, and are given only where an element's atoms differ by 0.05 e or more.", "A Bader charge is not an oxidation state: in a salt it's usually smaller, and in an alloy it also counts how the atoms share the space.", "Our own script averages the atoms' charges, and gives any maximum of the density on a bond between two like atoms of a non-metal or metalloid to those atoms.", "Electrons between the atoms, as in an electride, count as an atom's unless the density has a maximum there.", "The values leave out spin–orbit coupling."], "structure": {"cell": {"a": 4.718, "b": 3.881, "c": 11.249}, "sites": [["La", "2a", 0, 0, 0], ["Y", "2b", 0.5, 0, 0.2735], ["Au", "2a", 0, 0, 0.7263], ["Au", "2b", 0.5, 0, 0.5505]], "relaxed_in": "r²SCAN", "starting_structure": "a calculated one from the Open Quantum Materials Database"}, "values": {"mean_charges_e": {"La": 1.5, "Y": 1.73, "Au": -1.62}, "charges_of_unlike_sites_e": {"Au1": -1.65, "Au2": -1.58}, "mean_basin_volumes_Å3": {"La": 22.4, "Y": 17.1, "Au": 31.8}}, "ground_state": {"method": "r²SCAN", "program": "our DFT code", "energy_above_hull_meV_per_atom": 20, "magnetic_order": "none"}, "run_times": {"this_property": ["Our DFT code, r²SCAN single point with Bader charges (4 atoms, 1,920 k-points): 49 s on 4 vCPUs (AMD EPYC)."]}}